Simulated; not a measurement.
{"material": "amorphous Zr₀.₈Ti₀.₂O₁.₄₅N₀.₃₆ on 4H-SiC", "family": "amorphous insulators on GaN and silicon carbide", "design": {"channel": "4H-SiC", "host": "Zr", "guest": "Ti", "share": 0.2, "nitrogen": 0.2}, "what": "one periodic stack of partly crystallised Zr₀.₈Ti₀.₂O₁.₄₅N₀.₃₆ and 4H-SiC(0001), with two interfaces", "formula": "Ti7Zr28C120H24N16O58Si120", "method": "Quenched from the melt with the learned potential PET-MAD, and partly relaxed in r²SCAN with the channel's inner planes held. The barriers use this stack's line-up, HSE06 edges for the channel, and dielectric-dependent PBE0 edges for the vibrating glass. The channel is two mirrored halves, whose backs are capped with hydrogen and face each other across a gap.", "check_against_measurements": {"summary": "Barriers for holes were compared with 18 photoemission values from three groups, mostly of simple oxides on GaN. A change of insulator within one group's values was 0.63 eV off, against 1.03 eV for predicting no change, but among the metal oxides alone it was hardly better than predicting no change. Barriers for electrons failed the same check (1.6 eV off, no better than no change), and oxynitrides, the interface's own dipole and the other properties are unchecked.", "properties": {"barrier for holes": {"bar": "missed, with an error in a change of 0.63 eV, where 0.5 was allowed and predicting no change gives 1.03", "least_change_taken_as_resolved": "0.65 eV"}}, "failed": {"barrier for electrons": "an error in a change of 1.63 eV, against a bar of 0.50 and 1.60 for predicting no change"}}, "known_limit": "Against 12 measured cases on GaN and SiC, ten of this method's conduction edges were within about 0.8 eV, as often high as low. MgO's was about 3 eV too low, and that of an oxide of Al and Ti 1.5 eV too high. So a change in the barrier for electrons between insulators was no better than predicting none.", "caveats": ["By our own rule, a cell is partly crystallised if its cations' strongest Bragg peak is over half a perfect crystal's. Glassy ones have 0.15 to 0.4 of it, and some lie between.", "The hybrid's gaps of these glasses can miss those of real films by about 2 eV either way. Silica's is 9.9 eV against a measured 8.9 (Afanas'ev and Stesmans, 2000), and MgO's barriers on GaN are 2.3 eV for holes and 0.1 for electrons, against a measured 1.2 and 2.8 (Supardan and colleagues, 2019)."], "quench_ps": 13.8, "partly_crystallised": true, "strongest_bragg_peak_of_the_cations": 0.547, "barriers_ev": {"electrons": -0.29, "holes": 1.277}, "r2scan_gap_at_one_k_point_ev": 1.969, "largest_force_left_ev_angstrom": 0.137, "structure_from_learned_potential": {"lattice_angstrom": [[9.228, 5.328, 0.0], [-9.228, 5.328, 0.0], [0.0, 0.0, 43.931]], "sites_fractional": [["Si", 0.0012, 0.5022, 0.6245], ["Si", 0.1699, 0.8343, 0.6229], ["Si", 0.9976, 0.9993, 0.6235], ["Si", 0.1648, 0.3302, 0.6231], ["Si", 0.3325, 0.6615, 0.624], ["Si", 0.3327, 0.1657, 0.6241], ["Si", 0.4979, 0.4987, 0.6245], ["Si", 0.6663, 0.8311, 0.6228], ["Si", 0.5008, 0.0061, 0.6246], ["Si", 0.6708, 0.3354, 0.6252], ["Si", 0.8318, 0.6642, 0.6249], ["Si", 0.8314, 0.1662, 0.6238], ["C", 0.168, 0.6654, 0.6094], ["C", 0.334, 0.0013, 0.6087], ["C", 0.1649, 0.1639, 0.6095], ["C", 0.3328, 0.497, 0.6091], ["C", 0.4992, 0.8336, 0.611], ["C", 0.5016, 0.3338, 0.6108], ["C", 0.6657, 0.6641, 0.6098], ["C", 0.832, 0.9995, 0.6092], ["C", 0.6682, 0.1692, 0.6095], ["C", 0.8351, 0.5014, 0.6098], ["C", 0.9984, 0.8321, 0.6102], ["C", 0.9988, 0.3335, 0.6102], ["Si", 0.1668, 0.6662, 0.5666], ["Si", 0.3336, 0.0004, 0.5664], ["Si", 0.1663, 0.1658, 0.5665], ["Si", 0.3334, 0.4995, 0.5664], ["Si", 0.4995, 0.8335, 0.5671], ["Si", 0.5005, 0.3335, 0.5672], ["Si", 0.6665, 0.6658, 0.5667], ["Si", 0.8331, 1.0, 0.5663], ["Si", 0.6669, 0.1674, 0.5667], ["Si", 0.8337, 0.5003, 0.5668], ["Si", 0.9994, 0.8329, 0.5668], ["Si", 0.9995, 0.3336, 0.5668], ["C", 0.1667, 0.5, 0.5523], ["C", 0.3333, 0.8333, 0.5523], ["C", 0.1667, 1.0, 0.5523], ["C", 0.3333, 0.3333, 0.5523], ["C", 0.5, 0.6667, 0.5523], ["C", 0.5, 0.1667, 0.5523], ["C", 0.6667, 0.5, 0.5523], ["C", 0.8333, 0.8333, 0.5523], ["C", 0.6667, 1.0, 0.5523], ["C", 0.8333, 0.3333, 0.5523], ["C", 0.0, 0.6667, 0.5523], ["C", 0.0, 0.1667, 0.5523], ["Si", 0.1667, 0.5, 0.5092], ["Si", 0.3333, 0.8333, 0.5092], ["Si", 0.1667, 1.0, 0.5092], ["Si", 0.3333, 0.3333, 0.5092], ["Si", 0.5, 0.6667, 0.5092], ["Si", 0.5, 0.1667, 0.5092], ["Si", 0.6667, 0.5, 0.5092], ["Si", 0.8333, 0.8333, 0.5092], ["Si", 0.6667, 1.0, 0.5092], ["Si", 0.8333, 0.3333, 0.5092], ["Si", 0.0, 0.6667, 0.5092], ["Si", 0.0, 0.1667, 0.5092], ["C", 0.1667, 0.6667, 0.4948], ["C", 0.3333, 0.0, 0.4948], ["C", 0.1667, 0.1667, 0.4948], ["C", 0.3333, 0.5, 0.4948], ["C", 0.5, 0.8333, 0.4948], ["C", 0.5, 0.3333, 0.4948], ["C", 0.6667, 0.6667, 0.4948], ["C", 0.8333, 0.0, 0.4948], ["C", 0.6667, 0.1667, 0.4948], ["C", 0.8333, 0.5, 0.4948], ["C", 0.0, 0.8333, 0.4948], ["C", 0.0, 0.3333, 0.4948], ["Si", 0.1667, 0.6667, 0.4519], ["Si", 0.3333, 0.0, 0.4519], ["Si", 0.1667, 0.1667, 0.4519], ["Si", 0.3333, 0.5, 0.4519], ["Si", 0.5, 0.8333, 0.4519], ["Si", 0.5, 0.3333, 0.4519], ["Si", 0.6667, 0.6667, 0.4519], ["Si", 0.8333, 0.0, 0.4519], ["Si", 0.6667, 0.1667, 0.4519], ["Si", 0.8333, 0.5, 0.4519], ["Si", 0.0, 0.8333, 0.4519], ["Si", 0.0, 0.3333, 0.4519], ["C", 1.0, 0.5, 0.4377], ["C", 0.1667, 0.8333, 0.4377], ["C", 0.0, 0.0, 0.4377], ["C", 0.1667, 0.3333, 0.4377], ["C", 0.3333, 0.6667, 0.4377], ["C", 0.3333, 0.1667, 0.4377], ["C", 0.5, 0.5, 0.4377], ["C", 0.6667, 0.8333, 0.4377], ["C", 0.5, 1.0, 0.4377], ["C", 0.6667, 0.3333, 0.4377], ["C", 0.8333, 0.6667, 0.4377], ["C", 0.8333, 0.1667, 0.4377], ["Si", 1.0, 0.5, 0.3946], ["Si", 0.1667, 0.8333, 0.3946], ["Si", 0.0, 0.0, 0.3946], ["Si", 0.1667, 0.3333, 0.3946], ["Si", 0.3333, 0.6667, 0.3946], ["Si", 0.3333, 0.1667, 0.3946], ["Si", 0.5, 0.5, 0.3946], ["Si", 0.6667, 0.8333, 0.3946], ["Si", 0.5, 1.0, 0.3946], ["Si", 0.6667, 0.3333, 0.3946], ["Si", 0.8333, 0.6667, 0.3946], ["Si", 0.8333, 0.1667, 0.3946], ["C", 0.1667, 0.6667, 0.3802], ["C", 0.3333, 0.0, 0.3802], ["C", 0.1667, 0.1667, 0.3802], ["C", 0.3333, 0.5, 0.3802], ["C", 0.5, 0.8333, 0.3802], ["C", 0.5, 0.3333, 0.3802], ["C", 0.6667, 0.6667, 0.3802], ["C", 0.8333, 0.0, 0.3802], ["C", 0.6667, 0.1667, 0.3802], ["C", 0.8333, 0.5, 0.3802], ["C", 0.0, 0.8333, 0.3802], ["C", 0.0, 0.3333, 0.3802], ["H", 0.1667, 0.6667, 0.3558], ["H", 0.3333, 0.0, 0.3558], ["H", 0.1667, 0.1667, 0.3558], ["H", 0.3333, 0.5, 0.3558], ["H", 0.5, 0.8333, 0.3558], ["H", 0.5, 0.3333, 0.3558], ["H", 0.6667, 0.6667, 0.3558], ["H", 0.8333, 0.0, 0.3558], ["H", 0.6667, 0.1667, 0.3558], ["H", 0.8333, 0.5, 0.3558], ["H", 0.0, 0.8333, 0.3558], ["H", 0.0, 0.3333, 0.3558], ["Si", 0.9975, 0.5005, 0.9997], ["Si", 0.1674, 0.8395, 0.9995], ["Si", 0.0016, 0.0059, 0.9971], ["Si", 0.1668, 0.3375, 0.0008], ["Si", 0.3333, 0.6697, 0.9999], ["Si", 0.3352, 0.1716, 0.0004], ["Si", 0.4979, 0.5056, 0.9999], ["Si", 0.6638, 0.834, 0.9975], ["Si", 0.498, 0.0024, 0.0005], ["Si", 0.668, 0.3349, 0.0005], ["Si", 0.8339, 0.6715, 0.9986], ["Si", 0.8319, 0.168, 0.9983], ["C", 0.1657, 0.6694, 0.0128], ["C", 0.3327, 0.0032, 0.0145], ["C", 0.1665, 0.1696, 0.0139], ["C", 0.3327, 0.5036, 0.0144], ["C", 0.4995, 0.8351, 0.0139], ["C", 0.5014, 0.3391, 0.0137], ["C", 0.6661, 0.67, 0.0135], ["C", 0.8323, 0.0009, 0.0123], ["C", 0.6665, 0.1677, 0.0143], ["C", 0.834, 0.5043, 0.0142], ["C", 0.0003, 0.8384, 0.0131], ["C", 0.9979, 0.3345, 0.0139], ["Si", 0.1664, 0.6672, 0.0569], ["Si", 0.333, 0.0004, 0.0574], ["Si", 0.166, 0.1665, 0.057], ["Si", 0.3335, 0.5007, 0.0575], ["Si", 0.5004, 0.8336, 0.0571], ["Si", 0.5004, 0.3347, 0.0572], ["Si", 0.6668, 0.6675, 0.0568], ["Si", 0.8331, 0.9999, 0.0562], ["Si", 0.667, 0.1667, 0.0572], ["Si", 0.8336, 0.501, 0.0572], ["Si", 0.9999, 0.8345, 0.0566], ["Si", 0.999, 0.3331, 0.0571], ["C", 0.1667, 0.5, 0.0715], ["C", 0.3333, 0.8333, 0.0715], ["C", 0.1667, 1.0, 0.0715], ["C", 0.3333, 0.3333, 0.0715], ["C", 0.5, 0.6667, 0.0715], ["C", 0.5, 0.1667, 0.0715], ["C", 0.6667, 0.5, 0.0715], ["C", 0.8333, 0.8333, 0.0715], ["C", 0.6667, 1.0, 0.0715], ["C", 0.8333, 0.3333, 0.0715], ["C", 0.0, 0.6667, 0.0715], ["C", 0.0, 0.1667, 0.0715], ["Si", 0.1667, 0.5, 0.1146], ["Si", 0.3333, 0.8333, 0.1146], ["Si", 0.1667, 1.0, 0.1146], ["Si", 0.3333, 0.3333, 0.1146], ["Si", 0.5, 0.6667, 0.1146], ["Si", 0.5, 0.1667, 0.1146], ["Si", 0.6667, 0.5, 0.1146], ["Si", 0.8333, 0.8333, 0.1146], ["Si", 0.6667, 1.0, 0.1146], ["Si", 0.8333, 0.3333, 0.1146], ["Si", 0.0, 0.6667, 0.1146], ["Si", 0.0, 0.1667, 0.1146], ["C", 0.1667, 0.6667, 0.129], ["C", 0.3333, 0.0, 0.129], ["C", 0.1667, 0.1667, 0.129], ["C", 0.3333, 0.5, 0.129], ["C", 0.5, 0.8333, 0.129], ["C", 0.5, 0.3333, 0.129], ["C", 0.6667, 0.6667, 0.129], ["C", 0.8333, 0.0, 0.129], ["C", 0.6667, 0.1667, 0.129], ["C", 0.8333, 0.5, 0.129], ["C", 0.0, 0.8333, 0.129], ["C", 0.0, 0.3333, 0.129], ["Si", 0.1667, 0.6667, 0.172], ["Si", 0.3333, 0.0, 0.172], ["Si", 0.1667, 0.1667, 0.172], ["Si", 0.3333, 0.5, 0.172], ["Si", 0.5, 0.8333, 0.172], ["Si", 0.5, 0.3333, 0.172], ["Si", 0.6667, 0.6667, 0.172], ["Si", 0.8333, 0.0, 0.172], ["Si", 0.6667, 0.1667, 0.172], ["Si", 0.8333, 0.5, 0.172], ["Si", 0.0, 0.8333, 0.172], ["Si", 0.0, 0.3333, 0.172], ["C", 1.0, 0.5, 0.1862], ["C", 0.1667, 0.8333, 0.1862], ["C", 0.0, 0.0, 0.1862], ["C", 0.1667, 0.3333, 0.1862], ["C", 0.3333, 0.6667, 0.1862], ["C", 0.3333, 0.1667, 0.1862], ["C", 0.5, 0.5, 0.1862], ["C", 0.6667, 0.8333, 0.1862], ["C", 0.5, 1.0, 0.1862], ["C", 0.6667, 0.3333, 0.1862], ["C", 0.8333, 0.6667, 0.1862], ["C", 0.8333, 0.1667, 0.1862], ["Si", 1.0, 0.5, 0.2293], ["Si", 0.1667, 0.8333, 0.2293], ["Si", 0.0, 0.0, 0.2293], ["Si", 0.1667, 0.3333, 0.2293], ["Si", 0.3333, 0.6667, 0.2293], ["Si", 0.3333, 0.1667, 0.2293], ["Si", 0.5, 0.5, 0.2293], ["Si", 0.6667, 0.8333, 0.2293], ["Si", 0.5, 1.0, 0.2293], ["Si", 0.6667, 0.3333, 0.2293], ["Si", 0.8333, 0.6667, 0.2293], ["Si", 0.8333, 0.1667, 0.2293], ["C", 0.1667, 0.6667, 0.2436], ["C", 0.3333, 0.0, 0.2436], ["C", 0.1667, 0.1667, 0.2436], ["C", 0.3333, 0.5, 0.2436], ["C", 0.5, 0.8333, 0.2436], ["C", 0.5, 0.3333, 0.2436], ["C", 0.6667, 0.6667, 0.2436], ["C", 0.8333, 0.0, 0.2436], ["C", 0.6667, 0.1667, 0.2436], ["C", 0.8333, 0.5, 0.2436], ["C", 0.0, 0.8333, 0.2436], ["C", 0.0, 0.3333, 0.2436], ["H", 0.1667, 0.6667, 0.268], ["H", 0.3333, 0.0, 0.268], ["H", 0.1667, 0.1667, 0.268], ["H", 0.3333, 0.5, 0.268], ["H", 0.5, 0.8333, 0.268], ["H", 0.5, 0.3333, 0.268], ["H", 0.6667, 0.6667, 0.268], ["H", 0.8333, 0.0, 0.268], ["H", 0.6667, 0.1667, 0.268], ["H", 0.8333, 0.5, 0.268], ["H", 0.0, 0.8333, 0.268], ["H", 0.0, 0.3333, 0.268], ["O", 0.8165, 0.0884, 0.7864], ["Zr", 0.3597, 0.3596, 0.8767], ["O", 0.8277, 0.1516, 0.6613], ["Zr", 0.3976, 0.0807, 0.694], ["O", 0.9954, 0.6436, 0.7807], ["Zr", 0.2899, 0.4258, 0.6949], ["N", 0.0196, 0.6693, 0.7161], ["O", 0.7223, 0.5454, 0.7197], ["N", 0.6814, 0.3392, 0.9617], ["O", 0.7911, 0.9826, 0.9007], ["O", 0.57, 0.5254, 0.8496], ["O", 0.8529, 0.822, 0.7122], ["Zr", 0.0843, 0.3348, 0.8138], ["O", 0.0914, 0.9677, 0.8387], ["O", 0.3324, 0.167, 0.6611], ["N", 0.3348, 0.0207, 0.8945], ["Zr", 0.6432, 0.0057, 0.935], ["Zr", 0.8187, 0.0021, 0.6888], ["N", 0.1649, 0.6899, 0.8982], ["N", 0.1678, 0.725, 0.838], ["O", 0.1684, 0.8473, 0.9616], ["O", 0.8873, 0.6672, 0.8518], ["N", 0.0091, 0.0183, 0.9568], ["O", 0.6805, 0.1891, 0.9062], ["O", 0.2517, 0.4036, 0.8446], ["O", 0.8405, 0.3657, 0.7351], ["O", 0.3604, 0.5332, 0.9004], ["O", 0.0722, 0.3357, 0.7643], ["Ti", 0.4656, 0.6644, 0.9349], ["O", 0.5636, 0.2624, 0.7814], ["O", 0.4934, 0.5094, 0.6625], ["N", 0.9059, 0.9015, 0.7733], ["O", 0.4771, 0.5375, 0.7217], ["O", 0.7535, 0.3838, 0.8531], ["Zr", 0.0969, 0.5472, 0.7558], ["O", 0.8238, 0.6588, 0.663], ["O", 0.6383, 0.8472, 0.7174], ["O", 0.4957, 0.5192, 0.9613], ["Zr", 0.8393, 0.47, 0.6951], ["N", 0.7012, 0.5845, 0.7791], ["Ti", 0.0781, 0.1779, 0.7529], ["Zr", 0.2102, 0.0333, 0.9319], ["O", 0.6759, 0.8256, 0.6606], ["O", 0.5957, 0.0289, 0.7519], ["N", 0.4082, 0.2189, 0.8483], ["O", 0.0038, 0.5133, 0.6624], ["Zr", 0.3565, 0.1735, 0.8061], ["O", 0.6258, 0.0633, 0.8557], ["Zr", 0.9598, 0.5576, 0.825], ["Zr", 0.9378, 0.9836, 0.8192], ["Zr", 0.8351, 0.2515, 0.8682], ["O", 0.4972, 0.9997, 0.9633], ["O", 0.9363, 0.1605, 0.8416], ["Zr", 0.5428, 0.4125, 0.7509], ["O", 0.5747, 0.7834, 0.7772], ["O", 0.1376, 0.1702, 0.7949], ["N", 0.0232, 0.8495, 0.9082], ["Ti", 0.4737, 0.8447, 0.7398], ["O", 0.8857, 0.358, 0.801], ["N", 0.8322, 0.1699, 0.9583], ["N", 0.2957, 0.7332, 0.7587], ["O", 0.9907, 0.4962, 0.9616], ["Zr", 0.3245, 0.786, 0.8058], ["O", 0.3409, 0.6661, 0.9618], ["O", 0.1966, 0.2032, 0.9062], ["O", 0.3469, 0.9839, 0.8019], ["O", 0.2003, 1.0, 0.716], ["Zr", 0.8814, 0.7079, 0.7538], ["O", 0.1663, 0.3243, 0.6599], ["Zr", 0.0435, 0.8651, 0.6906], ["O", 0.3237, 0.6391, 0.6613], ["O", 0.2211, 0.2636, 0.7259], ["Zr", 0.2042, 0.6953, 0.6898], ["Ti", 0.5016, 0.1667, 0.8792], ["O", 0.5057, 0.8184, 0.9061], ["Zr", 0.0359, 0.2103, 0.9338], ["N", 0.8315, 0.6756, 0.9593], ["Ti", 0.7574, 0.936, 0.7607], ["Zr", 0.8405, 0.8389, 0.929], ["Zr", 0.0252, 0.671, 0.9311], ["Zr", 0.2346, 0.5998, 0.8692], ["O", 0.5318, 0.3488, 0.8994], ["O", 0.9819, 0.9935, 0.662], ["O", 0.6939, 0.351, 0.6622], ["Zr", 0.6528, 0.4896, 0.9378], ["O", 0.385, 0.8741, 0.7067], ["O", 0.1712, 0.5469, 0.8005], ["O", 0.5059, 0.0341, 0.6606], ["O", 0.1675, 0.3457, 0.9635], ["O", 0.7334, 0.8323, 0.8339], ["Ti", 0.7306, 0.5327, 0.8727], ["Zr", 0.6245, 0.8816, 0.8658], ["O", 0.4207, 0.4128, 0.7874], ["O", 0.9653, 0.3126, 0.9053], ["Zr", 0.7319, 0.2302, 0.7704], ["O", 0.904, 0.0928, 0.7291], ["N", 0.8274, 0.496, 0.9107], ["Zr", 0.5721, 0.6149, 0.8073], ["O", 0.029, 0.4395, 0.8516], ["N", 0.6495, 0.8264, 0.9572], ["O", 0.3386, 0.1711, 0.9634], ["O", 0.1782, 0.5104, 0.7139], ["Ti", 0.8225, 0.3427, 0.936], ["O", 0.5092, 0.2527, 0.7203], ["Zr", 0.6482, 0.6626, 0.6939], ["O", 0.4334, 0.7369, 0.8411], ["O", 0.6831, 0.6535, 0.9047], ["N", 0.1757, 0.8348, 0.6614], ["Zr", 0.1469, 0.8589, 0.8704]]}, "structure_after_r2scan": {"lattice_angstrom": [[9.228, 5.328, 0.0], [-9.228, 5.328, 0.0], [0.0, 0.0, 43.931]], "sites_fractional": [["Si", 0.9996, 0.4995, 0.6242], ["Si", 0.1691, 0.8335, 0.6233], ["Si", 0.9965, 0.9978, 0.6239], ["Si", 0.1634, 0.3292, 0.6229], ["Si", 0.3328, 0.6604, 0.6236], ["Si", 0.3315, 0.1655, 0.6241], ["Si", 0.4966, 0.4969, 0.6243], ["Si", 0.6647, 0.8289, 0.6234], ["Si", 0.4993, 0.0044, 0.6248], ["Si", 0.6696, 0.3333, 0.6253], ["Si", 0.8304, 0.6622, 0.625], ["Si", 0.8301, 0.1636, 0.6243], ["C", 0.1671, 0.6643, 0.6096], ["C", 0.333, 0.0006, 0.609], ["C", 0.1635, 0.1629, 0.6096], ["C", 0.3318, 0.4955, 0.6089], ["C", 0.4989, 0.8328, 0.6111], ["C", 0.5009, 0.3325, 0.6108], ["C", 0.6647, 0.6629, 0.61], ["C", 0.8309, 0.9974, 0.6097], ["C", 0.6674, 0.1671, 0.6098], ["C", 0.8338, 0.4997, 0.6099], ["C", 0.9976, 0.8309, 0.6106], ["C", 0.9971, 0.3313, 0.6103], ["Si", 0.1667, 0.6661, 0.5666], ["Si", 0.3334, 0.0003, 0.5665], ["Si", 0.166, 0.1655, 0.5666], ["Si", 0.3332, 0.4991, 0.5663], ["Si", 0.4997, 0.8335, 0.5671], ["Si", 0.5004, 0.3332, 0.5671], ["Si", 0.6663, 0.6656, 0.5667], ["Si", 0.8328, 0.9996, 0.5666], ["Si", 0.6669, 0.167, 0.5669], ["Si", 0.8334, 0.5, 0.5668], ["Si", 0.9993, 0.8328, 0.5669], ["Si", 0.999, 0.333, 0.5668], ["C", 0.1667, 0.5, 0.5523], ["C", 0.3333, 0.8333, 0.5523], ["C", 0.1667, 1.0, 0.5523], ["C", 0.3333, 0.3333, 0.5523], ["C", 0.5, 0.6667, 0.5523], ["C", 0.5, 0.1667, 0.5523], ["C", 0.6667, 0.5, 0.5523], ["C", 0.8333, 0.8333, 0.5523], ["C", 0.6667, 1.0, 0.5523], ["C", 0.8333, 0.3333, 0.5523], ["C", 0.0, 0.6667, 0.5523], ["C", 0.0, 0.1667, 0.5523], ["Si", 0.1667, 0.5, 0.5092], ["Si", 0.3333, 0.8333, 0.5092], ["Si", 0.1667, 1.0, 0.5092], ["Si", 0.3333, 0.3333, 0.5092], ["Si", 0.5, 0.6667, 0.5092], ["Si", 0.5, 0.1667, 0.5092], ["Si", 0.6667, 0.5, 0.5092], ["Si", 0.8333, 0.8333, 0.5092], ["Si", 0.6667, 1.0, 0.5092], ["Si", 0.8333, 0.3333, 0.5092], ["Si", 0.0, 0.6667, 0.5092], ["Si", 0.0, 0.1667, 0.5092], ["C", 0.1667, 0.6667, 0.4948], ["C", 0.3333, 0.0, 0.4948], ["C", 0.1667, 0.1667, 0.4948], ["C", 0.3333, 0.5, 0.4948], ["C", 0.5, 0.8333, 0.4948], ["C", 0.5, 0.3333, 0.4948], ["C", 0.6667, 0.6667, 0.4948], ["C", 0.8333, 0.0, 0.4948], ["C", 0.6667, 0.1667, 0.4948], ["C", 0.8333, 0.5, 0.4948], ["C", 0.0, 0.8333, 0.4948], ["C", 0.0, 0.3333, 0.4948], ["Si", 0.1667, 0.6667, 0.4519], ["Si", 0.3333, 0.0, 0.4519], ["Si", 0.1667, 0.1667, 0.4519], ["Si", 0.3333, 0.5, 0.4519], ["Si", 0.5, 0.8333, 0.4519], ["Si", 0.5, 0.3333, 0.4519], ["Si", 0.6667, 0.6667, 0.4519], ["Si", 0.8333, 0.0, 0.4519], ["Si", 0.6667, 0.1667, 0.4519], ["Si", 0.8333, 0.5, 0.4519], ["Si", 0.0, 0.8333, 0.4519], ["Si", 0.0, 0.3333, 0.4519], ["C", 1.0, 0.5, 0.4377], ["C", 0.1667, 0.8333, 0.4377], ["C", 0.0, 0.0, 0.4377], ["C", 0.1667, 0.3333, 0.4377], ["C", 0.3333, 0.6667, 0.4377], ["C", 0.3333, 0.1667, 0.4377], ["C", 0.5, 0.5, 0.4377], ["C", 0.6667, 0.8333, 0.4377], ["C", 0.5, 1.0, 0.4377], ["C", 0.6667, 0.3333, 0.4377], ["C", 0.8333, 0.6667, 0.4377], ["C", 0.8333, 0.1667, 0.4377], ["Si", 1.0, 0.5, 0.3946], ["Si", 0.1667, 0.8333, 0.3946], ["Si", 0.0, 0.0, 0.3946], ["Si", 0.1667, 0.3333, 0.3946], ["Si", 0.3333, 0.6667, 0.3946], ["Si", 0.3333, 0.1667, 0.3946], ["Si", 0.5, 0.5, 0.3946], ["Si", 0.6667, 0.8333, 0.3946], ["Si", 0.5, 1.0, 0.3946], ["Si", 0.6667, 0.3333, 0.3946], ["Si", 0.8333, 0.6667, 0.3946], ["Si", 0.8333, 0.1667, 0.3946], ["C", 0.1667, 0.6667, 0.3802], ["C", 0.3333, 0.0, 0.3802], ["C", 0.1667, 0.1667, 0.3802], ["C", 0.3333, 0.5, 0.3802], ["C", 0.5, 0.8333, 0.3802], ["C", 0.5, 0.3333, 0.3802], ["C", 0.6667, 0.6667, 0.3802], ["C", 0.8333, 0.0, 0.3802], ["C", 0.6667, 0.1667, 0.3802], ["C", 0.8333, 0.5, 0.3802], ["C", 0.0, 0.8333, 0.3802], ["C", 0.0, 0.3333, 0.3802], ["H", 0.1667, 0.6667, 0.3558], ["H", 0.3333, 0.0, 0.3558], ["H", 0.1667, 0.1667, 0.3558], ["H", 0.3333, 0.5, 0.3558], ["H", 0.5, 0.8333, 0.3558], ["H", 0.5, 0.3333, 0.3558], ["H", 0.6667, 0.6667, 0.3558], ["H", 0.8333, 0.0, 0.3558], ["H", 0.6667, 0.1667, 0.3558], ["H", 0.8333, 0.5, 0.3558], ["H", 0.0, 0.8333, 0.3558], ["H", 0.0, 0.3333, 0.3558], ["Si", 0.9985, 0.4989, 0.0002], ["Si", 0.1686, 0.8375, 0.9998], ["Si", 0.0029, 0.0035, 0.9974], ["Si", 0.167, 0.3351, 0.0008], ["Si", 0.3342, 0.6678, 0.0003], ["Si", 0.3357, 0.1694, 0.0006], ["Si", 0.4992, 0.5034, 0.0003], ["Si", 0.6646, 0.8315, 0.998], ["Si", 0.4994, 0.0007, 0.0008], ["Si", 0.6692, 0.3333, 0.0007], ["Si", 0.8346, 0.6691, 0.999], ["Si", 0.8328, 0.1662, 0.9986], ["C", 0.1668, 0.6679, 0.0131], ["C", 0.334, 0.0016, 0.0146], ["C", 0.1676, 0.1683, 0.014], ["C", 0.3332, 0.5015, 0.0144], ["C", 0.5001, 0.8335, 0.0141], ["C", 0.5019, 0.3369, 0.0138], ["C", 0.6669, 0.6679, 0.0138], ["C", 0.8335, 0.9992, 0.0125], ["C", 0.6673, 0.1662, 0.0145], ["C", 0.8349, 0.5025, 0.0145], ["C", 0.0015, 0.8364, 0.0134], ["C", 0.9991, 0.3333, 0.0141], ["Si", 0.1665, 0.6669, 0.057], ["Si", 0.3332, 0.0, 0.0574], ["Si", 0.1661, 0.1662, 0.057], ["Si", 0.3335, 0.5002, 0.0575], ["Si", 0.5004, 0.8332, 0.0571], ["Si", 0.5004, 0.3342, 0.0572], ["Si", 0.6669, 0.6672, 0.0569], ["Si", 0.8333, 0.9995, 0.0563], ["Si", 0.6672, 0.1665, 0.0573], ["Si", 0.8337, 0.5006, 0.0572], ["Si", 0.0, 0.8341, 0.0567], ["Si", 0.9991, 0.3328, 0.0571], ["C", 0.1667, 0.5, 0.0715], ["C", 0.3333, 0.8333, 0.0715], ["C", 0.1667, 1.0, 0.0715], ["C", 0.3333, 0.3333, 0.0715], ["C", 0.5, 0.6667, 0.0715], ["C", 0.5, 0.1667, 0.0715], ["C", 0.6667, 0.5, 0.0715], ["C", 0.8333, 0.8333, 0.0715], ["C", 0.6667, 1.0, 0.0715], ["C", 0.8333, 0.3333, 0.0715], ["C", 0.0, 0.6667, 0.0715], ["C", 0.0, 0.1667, 0.0715], ["Si", 0.1667, 0.5, 0.1146], ["Si", 0.3333, 0.8333, 0.1146], ["Si", 0.1667, 1.0, 0.1146], ["Si", 0.3333, 0.3333, 0.1146], ["Si", 0.5, 0.6667, 0.1146], ["Si", 0.5, 0.1667, 0.1146], ["Si", 0.6667, 0.5, 0.1146], ["Si", 0.8333, 0.8333, 0.1146], ["Si", 0.6667, 1.0, 0.1146], ["Si", 0.8333, 0.3333, 0.1146], ["Si", 0.0, 0.6667, 0.1146], ["Si", 0.0, 0.1667, 0.1146], ["C", 0.1667, 0.6667, 0.129], ["C", 0.3333, 0.0, 0.129], ["C", 0.1667, 0.1667, 0.129], ["C", 0.3333, 0.5, 0.129], ["C", 0.5, 0.8333, 0.129], ["C", 0.5, 0.3333, 0.129], ["C", 0.6667, 0.6667, 0.129], ["C", 0.8333, 0.0, 0.129], ["C", 0.6667, 0.1667, 0.129], ["C", 0.8333, 0.5, 0.129], ["C", 0.0, 0.8333, 0.129], ["C", 0.0, 0.3333, 0.129], ["Si", 0.1667, 0.6667, 0.172], ["Si", 0.3333, 0.0, 0.172], ["Si", 0.1667, 0.1667, 0.172], ["Si", 0.3333, 0.5, 0.172], ["Si", 0.5, 0.8333, 0.172], ["Si", 0.5, 0.3333, 0.172], ["Si", 0.6667, 0.6667, 0.172], ["Si", 0.8333, 0.0, 0.172], ["Si", 0.6667, 0.1667, 0.172], ["Si", 0.8333, 0.5, 0.172], ["Si", 0.0, 0.8333, 0.172], ["Si", 0.0, 0.3333, 0.172], ["C", 1.0, 0.5, 0.1862], ["C", 0.1667, 0.8333, 0.1862], ["C", 0.0, 0.0, 0.1862], ["C", 0.1667, 0.3333, 0.1862], ["C", 0.3333, 0.6667, 0.1862], ["C", 0.3333, 0.1667, 0.1862], ["C", 0.5, 0.5, 0.1862], ["C", 0.6667, 0.8333, 0.1862], ["C", 0.5, 1.0, 0.1862], ["C", 0.6667, 0.3333, 0.1862], ["C", 0.8333, 0.6667, 0.1862], ["C", 0.8333, 0.1667, 0.1862], ["Si", 1.0, 0.5, 0.2293], ["Si", 0.1667, 0.8333, 0.2293], ["Si", 0.0, 0.0, 0.2293], ["Si", 0.1667, 0.3333, 0.2293], ["Si", 0.3333, 0.6667, 0.2293], ["Si", 0.3333, 0.1667, 0.2293], ["Si", 0.5, 0.5, 0.2293], ["Si", 0.6667, 0.8333, 0.2293], ["Si", 0.5, 1.0, 0.2293], ["Si", 0.6667, 0.3333, 0.2293], ["Si", 0.8333, 0.6667, 0.2293], ["Si", 0.8333, 0.1667, 0.2293], ["C", 0.1667, 0.6667, 0.2436], ["C", 0.3333, 0.0, 0.2436], ["C", 0.1667, 0.1667, 0.2436], ["C", 0.3333, 0.5, 0.2436], ["C", 0.5, 0.8333, 0.2436], ["C", 0.5, 0.3333, 0.2436], ["C", 0.6667, 0.6667, 0.2436], ["C", 0.8333, 0.0, 0.2436], ["C", 0.6667, 0.1667, 0.2436], ["C", 0.8333, 0.5, 0.2436], ["C", 0.0, 0.8333, 0.2436], ["C", 0.0, 0.3333, 0.2436], ["H", 0.1667, 0.6667, 0.268], ["H", 0.3333, 0.0, 0.268], ["H", 0.1667, 0.1667, 0.268], ["H", 0.3333, 0.5, 0.268], ["H", 0.5, 0.8333, 0.268], ["H", 0.5, 0.3333, 0.268], ["H", 0.6667, 0.6667, 0.268], ["H", 0.8333, 0.0, 0.268], ["H", 0.6667, 0.1667, 0.268], ["H", 0.8333, 0.5, 0.268], ["H", 0.0, 0.8333, 0.268], ["H", 0.0, 0.3333, 0.268], ["O", 0.8178, 0.0715, 0.7886], ["Zr", 0.3655, 0.3516, 0.8774], ["O", 0.8256, 0.1471, 0.6621], ["Zr", 0.3827, 0.0687, 0.6929], ["O", 0.9926, 0.6281, 0.7808], ["Zr", 0.2908, 0.4165, 0.6942], ["N", 0.0182, 0.6568, 0.7161], ["O", 0.7191, 0.5311, 0.7195], ["N", 0.6847, 0.3378, 0.9618], ["O", 0.7997, 0.9823, 0.9026], ["O", 0.5857, 0.5204, 0.8502], ["O", 0.846, 0.8102, 0.7133], ["Zr", 0.0944, 0.3291, 0.8139], ["O", 0.1236, 0.9747, 0.8351], ["O", 0.3286, 0.1692, 0.6612], ["N", 0.3423, 0.0154, 0.895], ["Zr", 0.6452, 0.0034, 0.9349], ["Zr", 0.8141, 0.9951, 0.689], ["N", 0.1735, 0.6864, 0.8992], ["N", 0.1865, 0.7187, 0.8389], ["O", 0.1716, 0.8443, 0.962], ["O", 0.9135, 0.6714, 0.8526], ["N", 0.0116, 0.013, 0.9572], ["O", 0.6868, 0.1873, 0.9064], ["O", 0.2656, 0.3999, 0.8442], ["O", 0.8352, 0.3528, 0.7361], ["O", 0.3695, 0.5265, 0.9015], ["O", 0.0677, 0.3281, 0.7643], ["Ti", 0.4698, 0.6627, 0.9361], ["O", 0.565, 0.2474, 0.7815], ["O", 0.4914, 0.5046, 0.6624], ["N", 0.8992, 0.8826, 0.7749], ["O", 0.4751, 0.5203, 0.7218], ["O", 0.7707, 0.3885, 0.8539], ["Zr", 0.106, 0.5452, 0.7553], ["O", 0.8233, 0.6565, 0.6632], ["O", 0.6281, 0.8275, 0.7191], ["O", 0.4992, 0.5159, 0.9618], ["Zr", 0.8355, 0.4554, 0.6958], ["N", 0.6964, 0.5684, 0.7791], ["Ti", 0.0713, 0.1695, 0.7522], ["Zr", 0.2156, 0.0296, 0.9317], ["O", 0.6722, 0.8208, 0.6615], ["O", 0.5997, 0.0172, 0.7535], ["N", 0.4176, 0.2145, 0.8487], ["O", 0.0034, 0.5088, 0.6623], ["Zr", 0.3467, 0.1465, 0.8084], ["O", 0.6364, 0.0585, 0.8566], ["Zr", 0.9761, 0.5513, 0.8252], ["Zr", 0.9491, 0.9786, 0.8193], ["Zr", 0.8453, 0.2484, 0.8678], ["O", 0.5025, 0.9987, 0.9636], ["O", 0.9516, 0.1563, 0.8425], ["Zr", 0.5393, 0.3932, 0.7512], ["O", 0.5717, 0.7715, 0.7834], ["O", 0.1359, 0.1616, 0.7936], ["N", 0.0304, 0.8465, 0.9082], ["Ti", 0.4704, 0.843, 0.7378], ["O", 0.8876, 0.3405, 0.8044], ["N", 0.8341, 0.1672, 0.9588], ["N", 0.3045, 0.7279, 0.7599], ["O", 0.9928, 0.4946, 0.9621], ["Zr", 0.3475, 0.7776, 0.8063], ["O", 0.3422, 0.6629, 0.9623], ["O", 0.2001, 0.1971, 0.9063], ["O", 0.3709, 0.9746, 0.8055], ["O", 0.1854, 0.9871, 0.7161], ["Zr", 0.8771, 0.6926, 0.7544], ["O", 0.1622, 0.3238, 0.6598], ["Zr", 0.0321, 0.851, 0.6905], ["O", 0.326, 0.6382, 0.6609], ["O", 0.2125, 0.2537, 0.7252], ["Zr", 0.1969, 0.6836, 0.6876], ["Ti", 0.5088, 0.16, 0.8796], ["O", 0.5122, 0.8143, 0.9067], ["Zr", 0.0356, 0.2027, 0.9336], ["N", 0.832, 0.6717, 0.9597], ["Ti", 0.7484, 0.9165, 0.7636], ["Zr", 0.8466, 0.8346, 0.9298], ["Zr", 0.0317, 0.669, 0.9313], ["Zr", 0.2462, 0.5957, 0.8705], ["O", 0.5323, 0.3373, 0.9005], ["O", 0.9782, 0.988, 0.6625], ["O", 0.692, 0.3465, 0.6624], ["Zr", 0.6532, 0.4834, 0.9373], ["O", 0.3743, 0.8677, 0.7068], ["O", 0.1726, 0.5396, 0.8004], ["O", 0.5016, 0.0297, 0.661], ["O", 0.1643, 0.338, 0.9635], ["O", 0.7582, 0.8344, 0.8383], ["Ti", 0.7493, 0.5386, 0.8723], ["Zr", 0.6369, 0.8763, 0.8666], ["O", 0.4168, 0.3952, 0.7878], ["O", 0.9689, 0.3097, 0.9058], ["Zr", 0.7356, 0.2194, 0.7723], ["O", 0.8935, 0.0775, 0.7303], ["N", 0.8324, 0.4931, 0.9113], ["Zr", 0.562, 0.589, 0.8078], ["O", 0.0432, 0.434, 0.8527], ["N", 0.6513, 0.8227, 0.9578], ["O", 0.3393, 0.1672, 0.9636], ["O", 0.188, 0.5104, 0.7141], ["Ti", 0.8267, 0.3407, 0.9365], ["O", 0.4976, 0.234, 0.7203], ["Zr", 0.6449, 0.6516, 0.6944], ["O", 0.4476, 0.7245, 0.8432], ["O", 0.6936, 0.6498, 0.9045], ["N", 0.1771, 0.8367, 0.662], ["Zr", 0.1541, 0.8505, 0.8697]]}, "definitions": "The barrier for holes is the channel's valence edge less the insulator's, and that for electrons is the insulator's conduction edge less the channel's. By our own rule, the glass's valence edge passes over one filled level for every 20 anions, which in oxides usually puts it 0.2 to 0.7 eV under the highest, and with nitrogen can put it further. Its conduction edge passes over up to as many empty levels that are spread over fewer than ten atoms.", "run_times": ["r²SCAN and HSE06 on the channel's crystal (8 atoms): 8 s on 16 vCPUs (Intel Xeon).", "melt, quench and vibrations of the glass with PET-MAD, 6 runs (99 atoms): 643 to 735 s each on 4 vCPUs (Intel Xeon).", "r²SCAN relaxation of the glass in the DFT code, 6 runs (99 atoms): 232 to 720 s each on 16 vCPUs (Intel Xeon).", "levels of the glass in the DFT code, once with HSE06 and twice with dielectric-dependent PBE0, 6 runs (99 atoms): 301 to 683 s each on 16 vCPUs (Intel Xeon).", "melt and quench of the insulator on the channel with PET-MAD, 10 runs (277 atoms): 645 to 2,069 s each on 16 vCPUs (AMD EPYC, Intel Xeon).", "r²SCAN relaxation of the stack in the DFT code, 10 runs (373 atoms): 207 to 551 s each on 16 vCPUs (Intel Xeon)."]}